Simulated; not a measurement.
{"formula": "LaNi2GeAs", "space_group": "P4/nmm", "property": "orbital make-up of the electronic states", "method": {"name": "r²SCAN, with Löwdin's projections of the states", "program": "our DFT code", "known_error": "In our tests on 61 crystals, our DFT code and VASP agreed within 0.05 eV on a centre and 1 point on a share nine times in ten, but another choice of orbitals often changes a share by 10 to 60% of itself, and typically moves a centre by 0.1 eV, or by 0.3 for an early metal's d and 0.7 for a metal's p."}, "notes": ["Our DFT code projects the states on free atoms' orbitals, made orthogonal by Löwdin's method, and our own script averages over energy, so counts and shares are approximate.", "A shell's centre is the mean energy of the middle 80% of its filled states, over all its element's atoms, and its marks are the means around their 10% and 90% points. Its count includes its share of the bonds, so a formally empty shell has one too.", "Energies are from the Fermi level, and states are counted down to −12 eV, or −17 for La 5d, Ge 4s, Ge 4p, As 4s and As 4p. A shell may have gaps between its marks, so its centre is a mean and needn't be a level. Weight in a distant band can pull a mark far out, and the centre too.", "Densities of states are of both spins, and are converged to about 5%, except beside narrow peaks and in dips. Those at the Fermi level are averaged over about 0.1 eV, so beside a steep edge they take in its tail.", "The rest of the states lies in shells that aren't named, such as most elements' outer s, or in no orbital, as between the atoms. Most metals' empty p shells aren't projected on, so their neighbours' counts and shares take in part of that weight.", "The d shell of La is wide enough to take in part of the neighbours' states, so its weight in the filled states and at the Fermi level can be too high.", "The f shell of La is empty in the free atom, so its count is mixed in from other states, and its weight in the filled states and at the Fermi level depends much on the projection."], "structure": {"origin_choice": 2, "cell": {"a": 4.166, "c": 9.728}, "sites": [["La", "2c", 0.25, 0.25, 0.2467], ["Ni", "2a", 0.75, 0.25, 0], ["Ni", "2c", 0.25, 0.25, 0.6232], ["Ge", "2b", 0.75, 0.25, 0.5], ["As", "2c", 0.25, 0.25, 0.872]], "relaxed_in": "r²SCAN", "starting_structure": "a calculated one from the Open Quantum Materials Database"}, "values": {"filled_shells": {"La 5d": {"electrons_per_atom": 2.3, "centre_eV": null, "lower_mark_eV": null, "upper_mark_eV": -0.4}, "La 4f": {"electrons_per_atom": 0.2, "centre_eV": -1.94, "lower_mark_eV": -5.3, "upper_mark_eV": -0.2}, "Ni 3d": {"electrons_per_atom": 8.9, "centre_eV": -1.97, "lower_mark_eV": -3.6, "upper_mark_eV": -0.8}, "Ge 4s": {"electrons_per_atom": 1.4, "centre_eV": -8.94, "lower_mark_eV": -11.0, "upper_mark_eV": -4.0}, "Ge 4p": {"electrons_per_atom": 2.9, "centre_eV": -3.49, "lower_mark_eV": null, "upper_mark_eV": -0.8}, "As 4s": {"electrons_per_atom": 1.5, "centre_eV": -11.62, "lower_mark_eV": -12.2, "upper_mark_eV": -8.8}, "As 4p": {"electrons_per_atom": 3.8, "centre_eV": -3.99, "lower_mark_eV": -5.6, "upper_mark_eV": -1.4}}, "states_at_the_fermi_level_per_eV_per_atom": 0.48, "mean_states_per_eV_per_atom_in_ranges_from_the_fermi_level": {"−1.5 to 0 eV": 0.93, "−0.3 to 0 eV": 0.56, "0 to 0.3 eV": 0.45, "0 to 1.5 eV": 0.32}, "shares_at_the_fermi_level_percent": {"Ni 3d": 47, "La 5d": 17, "As 4p": 14, "Ge 4p": 10, "La 4f": 4, "Ge 4s": 3, "As 4s": 1, "the rest": 5}, "states_at_the_fermi_level_per_eV_per_atom_of_its_element": {"La 5d": 0.4, "La 4f": 0.092, "Ni 3d": 0.56, "Ge 4s": 0.067, "Ge 4p": 0.23, "As 4s": 0.023, "As 4p": 0.33}}, "ground_state": {"method": "r²SCAN", "program": "our DFT code", "energy_above_hull_meV_per_atom": 37, "magnetic_order": "none"}, "notes_on_the_results": {"notes": ["Part of La 5d lies far down, among the s bands, which pull its lower mark down to −9.1 eV, and can pull its centre too, which comes out at −2.97 eV, so neither is given as a value.", "Part of Ge 4p lies far down, among the s bands, which pull its lower mark down to −7.9 eV, so that isn't given as a value.", "Within 1.5 eV of the Fermi level the density of states, per eV and atom and averaged over about 0.1 eV, is highest (1.76) at the lower end of that range. Within 1.5 eV of the Fermi level it is lowest (0.17) at +1.20 eV."]}, "run_times": {"this_property": ["Our DFT code, r²SCAN single point with density of states (10 atoms, 324 k-points, 1,792-point k-mesh for the density of states): 21 s on 16 vCPUs (AMD EPYC)."]}}